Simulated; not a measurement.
{"material": "amorphous SiO₂/largely crystalline HfO₂ with an oxide layer of 75% P and 25% Ti", "family": "dipole layers between amorphous silica and largely crystalline hafnia", "design": {"dopant": "P", "codopant": "Ti", "share": 25}, "added_cations_1e14_per_cm2": {"P": 5.44, "Ti": 1.81}, "method": "Learned potentials made this structure. NEP89 quenched the two films, and PET-MAD relaxed them, and then, with every mass set to 25 u, melted the middle of the stack at 5000 K, held it at 3200 K for 4.5 ps, cooled it to 1400 K in 9 ps and then to 100 K, and relaxed it. r²SCAN at 500 eV (PAW, Γ point, dipole correction) then relaxed it for up to 12 steps, towards 0.12 eV/Å. Atoms tagged 0 stayed where the potentials put them, and those tagged 2 moved as one body. The undoped stacks' and crystalline oxides' values were calculated beforehand in the DFT code, with the same PAW files. A threshold shift is the vacuum step of a blank, which is the same stack with a layer of HfO₂, less this stack's. Each film's order is measured by the strongest Bragg peak of its outermost 12 cations, which is 1 in a perfect crystal. With only that many atoms, even a glass has a sizeable peak by chance. They are mostly atoms that are held during the melt, so either film can be less ordered nearer the layer. A cell counts only if a chain of bonds to oxygen joins the silica to the hafnia. By our own rule, a bond is within 1.25 times the sum of two covalent radii, or 3.1 Å for Ag, Cd, Hg, Tl, Pb, Bi and Po. This test wasn't applied to the blank's cells, or to those of the check against measurements. In trials with P alone, no chain of bonds joined the silica to the hafnia in 3 of 16 cells. The shift of such a cell is that of two separate faces with the oxide between them, and not of a bonded gate stack.", "check_against_measurements": "This method missed its check: for six elements, differences between mean shifts were 0.32 V off, where 0.25 was allowed and predicting no change gives 0.44. That supports a large change's direction, and not its size. The other quantities are unchecked. No measured shift was compared for P. Measured with Ti alone, in other stacks: about +0.25 V for 1 nm of its oxide (Maeng et al., Applied Physics Letters 96, 082905, 2010).", "limits": "There is no silicon channel, gate metal or fixed charge, and the layer was put at the interface by hand. The potentials have no explicit long-range electrostatics. PET-MAD's energies favour large dipoles more than r²SCAN's do, so it probably exaggerates differences between layers. The slab's free faces can set its gap. The melt's height is fixed by an assumed volume for each oxide, which the added thickness mostly repeats.", "zero_of_the_shifts": "The blank only adds HfO₂ to HfO₂, which should shift nothing, yet its vacuum step lies 0.26 ± 0.05 V from that of the stack with no layer, for an unknown cause. So the zero of these shifts is unsure by about that much, and those from the blank were mostly more negative than the measured ones.", "threshold_shift_of_all_cells_V": {"mean": -0.419, "standard_error": 0.09, "cells": 112, "mean_from_the_stack_with_no_layer": -0.178}, "left_out_of_the_mean_because": "the gap was under 0.2 eV", "r2SCAN": {"vacuum_step_hafnia_less_silica_eV": -0.787, "slab_gap_eV": 0.019, "highest_filled_state_shares": {"O": 0.49, "Si": 0.03, "Hf": 0.0, "Ti": 0.0, "P": 0.48}, "lowest_empty_state_shares": {"O": 0.95, "Si": 0.0, "Hf": 0.04, "Ti": 0.0, "P": 0.01}, "threshold_shift_V": -0.442, "largest_force_left_eV_per_angstrom": 0.193, "dopants": {"P": {"effective_coordination_number": 3.74, "oxygen_bond_angstrom": 1.548, "share_of_its_oxygens_on_Si": 0.27, "share_of_its_oxygens_on_Hf": 0.45}, "Ti": {"effective_coordination_number": 5.47, "oxygen_bond_angstrom": 1.955, "share_of_its_oxygens_on_Si": 0.0, "share_of_its_oxygens_on_Hf": 0.73}}, "strongest_Bragg_peak_of_the_outermost": {"Hf": 1.0, "Si": 0.44}, "fewest_bonds_to_cut_to_part_the_films": 3, "Si_O_Si_bridges": 45, "oxygens_on_one_Si": 6, "O_O_bonds": 0}, "structure_from_the_learned_potentials": {"cell_angstrom": [10.5, 10.5, 30.0], "elements": "O Si O O Si Si O O O O O Si O Si O Si O O Si O O O O Si Si O Si O Si O Si O O O Si Si O O Si O O O Si O Si O Si Si Si O O O Si Si O O O Si O O O O O O O Si O O O O O O O O O Hf Hf O O O O O O O O Hf O O O O O O O Hf O O O O O O Hf Hf O O O O Hf O Hf Hf O O O Hf Hf O O O O Hf O O O Hf O Hf O O O Hf Hf Hf O Hf O Hf O Hf Hf Hf Hf O O Hf Ti O O O O P P O O O P O P O O O O O P P O O Ti O O O O", "tags": "100000110010011000101101101111001010101110010001001100001110001000001010212211122222122112221212211112211111122111121221112122222222221111221111111111111111111111111111111", "positions_angstrom": [[8.395, 9.42, 9.634], [5.124, 1.172, 6.241], [5.323, 3.706, 8.579], [8.865, 1.651, 5.944], [7.66, 2.62, 6.463], [10.136, 1.412, 6.914], [7.774, 1.52, 12.215], [3.38, 0.137, 10.804], [8.237, 4.099, 6.211], [4.528, 6.225, 8.585], [1.776, 9.69, 12.858], [8.641, 9.618, 8.071], [7.549, 8.554, 5.22], [4.359, 2.317, 13.264], [3.449, 2.868, 12.044], [0.167, 6.698, 8.605], [8.772, 8.165, 7.369], [3.753, 8.69, 9.046], [2.78, 9.908, 9.425], [9.89, 0.076, 7.793], [9.901, 4.033, 10.223], [5.238, 1.096, 12.717], [0.75, 8.021, 7.809], [9.562, 7.113, 11.578], [0.214, 9.426, 13.412], [2.434, 0.303, 8.105], [7.28, 8.68, 10.573], [8.028, 7.562, 11.424], [2.462, 3.579, 10.985], [3.349, 4.471, 9.998], [5.025, 7.752, 8.63], [9.002, 6.321, 5.401], [6.08, 1.736, 10.275], [10.246, 2.674, 7.943], [9.371, 1.523, 12.07], [6.013, 2.256, 8.776], [9.896, 0.266, 12.959], [3.163, 4.462, 7.182], [10.481, 2.659, 9.585], [1.423, 4.468, 11.842], [6.548, 9.829, 11.399], [3.552, 1.296, 5.861], [1.809, 5.321, 6.88], [3.526, 3.668, 15.791], [9.44, 5.14, 6.429], [1.423, 5.681, 8.433], [2.34, 0.419, 6.495], [10.303, 4.297, 11.801], [8.935, 7.883, 5.761], [7.305, 10.165, 7.347], [10.273, 8.162, 12.542], [9.927, 2.948, 12.624], [4.047, 4.688, 8.574], [1.264, 8.144, 6.26], [5.156, 1.198, 7.879], [0.493, 4.634, 6.159], [6.19, 7.906, 9.689], [6.405, 0.908, 11.644], [9.764, 1.463, 10.454], [9.471, 5.82, 7.907], [0.996, 1.225, 6.09], [10.416, 8.448, 5.356], [9.65, 5.665, 12.266], [2.024, 6.709, 6.013], [6.22, 2.295, 5.751], [6.49, 9.203, 6.298], [7.465, 2.416, 8.067], [5.609, 8.139, 7.154], [10.288, 7.066, 10.109], [2.268, 9.375, 5.973], [1.583, 2.622, 9.96], [5.518, 10.246, 5.564], [4.464, 5.077, 24.73], [2.974, 7.076, 19.177], [6.948, 10.325, 22.963], [8.423, 3.326, 24.35], [9.822, 0.046, 20.623], [2.657, 9.014, 20.772], [0.397, 5.05, 21.142], [1.698, 3.322, 22.964], [4.466, 8.574, 24.727], [6.946, 3.327, 22.967], [9.671, 3.334, 22.762], [4.466, 1.576, 24.727], [0.548, 6.889, 19.28], [5.834, 5.077, 23.257], [4.424, 10.328, 22.77], [8.822, 8.593, 16.939], [6.494, 3.193, 19.784], [1.699, 6.822, 22.966], [2.024, 1.57, 24.777], [9.718, 1.578, 24.716], [8.36, 1.562, 21.263], [0.585, 5.073, 23.249], [10.481, 8.596, 21.057], [7.278, 8.577, 24.778], [2.023, 5.07, 24.779], [0.492, 1.624, 21.23], [10.08, 0.208, 16.68], [5.638, 1.345, 21.166], [9.726, 3.16, 20.642], [0.588, 8.572, 23.247], [4.42, 6.828, 22.772], [3.195, 4.896, 20.657], [9.44, 2.756, 16.71], [0.65, 3.41, 19.085], [7.156, 1.307, 19.647], [8.235, 6.963, 19.229], [4.45, 6.888, 20.537], [0.589, 1.572, 23.246], [7.279, 1.575, 24.777], [5.89, 8.815, 16.846], [9.251, 1.717, 19.151], [0.329, 1.69, 17.868], [4.546, 3.33, 20.494], [2.024, 8.574, 24.778], [3.462, 1.756, 20.015], [6.948, 6.825, 22.968], [1.701, 10.323, 22.961], [9.643, 6.655, 20.638], [0.732, 10.442, 19.131], [5.716, 10.355, 18.923], [9.717, 5.078, 24.723], [6.877, 5.185, 19.277], [9.719, 8.574, 24.718], [8.424, 6.824, 24.351], [4.419, 3.331, 22.772], [9.671, 6.827, 22.762], [7.277, 5.075, 24.78], [3.169, 3.322, 24.356], [8.425, 10.324, 24.348], [5.836, 1.575, 23.256], [9.674, 10.326, 22.762], [3.171, 10.322, 24.353], [5.369, 8.614, 21.118], [4.09, 5.243, 16.95], [4.849, 4.545, 18.631], [1.722, 5.221, 19.332], [3.17, 6.822, 24.356], [5.837, 8.576, 23.255], [4.186, 10.395, 20.504], [5.822, 7.012, 18.971], [5.726, 5.295, 21.094], [7.294, 8.506, 18.392], [1.69, 8.613, 19.261], [2.229, 5.064, 17.484], [10.475, 9.011, 14.962], [5.633, 8.039, 14.366], [7.402, 4.916, 13.712], [1.874, 0.165, 11.552], [4.932, 8.274, 15.623], [8.144, 9.818, 19.624], [4.14, 7.116, 16.258], [7.221, 1.812, 17.567], [10.202, 9.196, 16.542], [3.258, 9.775, 18.502], [7.941, 2.973, 16.884], [4.326, 1.514, 16.758], [1.881, 1.852, 16.48], [0.866, 8.575, 17.272], [5.773, 5.014, 15.711], [3.361, 1.699, 14.418], [6.502, 4.239, 14.634], [3.238, 2.2, 15.91], [3.966, 9.507, 15.733], [7.718, 4.31, 17.615], [4.52, 10.251, 17.376], [8.498, 4.831, 20.491], [7.287, 3.054, 15.441], [5.384, 3.418, 13.836], [1.39, 9.649, 10.288]]}, "structure_after_r2SCAN": {"cell_angstrom": [10.5, 10.5, 30.0], "elements": "O Si O O Si Si O O O O O Si O Si O Si O O Si O O O O Si Si O Si O Si O Si O O O Si Si O O Si O O O Si O Si O Si Si Si O O O Si Si O O O Si O O O O O O O Si O O O O O O O O O Hf Hf O O O O O O O O Hf O O O O O O O Hf O O O O O O Hf Hf O O O O Hf O Hf Hf O O O Hf Hf O O O O Hf O O O Hf O Hf O O O Hf Hf Hf O Hf O Hf O Hf Hf Hf Hf O O Hf Ti O O O O P P O O O P O P O O O O O P P O O Ti O O O O", "tags": "100000110010011000101101101111001010101110010001001100001110001000001010212211122222122112221212211112211111122111121221112122222222221111221111111111111111111111111111111", "positions_angstrom": [[8.402, 9.432, 9.638], [5.124, 1.172, 6.241], [5.323, 3.706, 8.579], [8.865, 1.651, 5.944], [7.66, 2.62, 6.463], [10.136, 1.412, 6.914], [7.724, 1.525, 12.239], [3.392, 0.18, 10.76], [8.237, 4.099, 6.211], [4.528, 6.225, 8.585], [1.832, 9.845, 12.82], [8.641, 9.618, 8.071], [7.549, 8.554, 5.22], [4.398, 2.436, 13.076], [3.536, 2.837, 11.791], [0.167, 6.698, 8.605], [8.772, 8.165, 7.369], [3.753, 8.69, 9.046], [2.793, 9.905, 9.385], [9.89, 0.076, 7.793], [9.94, 4.12, 10.213], [5.202, 1.108, 12.713], [0.75, 8.021, 7.809], [9.611, 7.18, 11.587], [0.232, 9.567, 13.313], [2.434, 0.303, 8.105], [7.284, 8.689, 10.566], [8.081, 7.648, 11.476], [2.439, 3.593, 10.908], [3.268, 4.544, 9.95], [5.025, 7.752, 8.63], [9.002, 6.321, 5.401], [6.072, 1.736, 10.275], [10.246, 2.674, 7.943], [9.298, 1.624, 12.009], [6.013, 2.256, 8.776], [9.95, 0.362, 12.773], [3.163, 4.462, 7.182], [10.451, 2.722, 9.563], [1.444, 4.412, 11.873], [6.506, 9.835, 11.354], [3.552, 1.296, 5.861], [1.809, 5.321, 6.88], [3.465, 4.315, 15.343], [9.44, 5.14, 6.429], [1.423, 5.681, 8.433], [2.34, 0.419, 6.495], [10.319, 4.357, 11.8], [8.935, 7.883, 5.761], [7.305, 10.165, 7.347], [10.381, 8.237, 12.521], [9.833, 3.034, 12.602], [4.047, 4.688, 8.574], [1.264, 8.144, 6.26], [5.156, 1.198, 7.879], [0.493, 4.634, 6.159], [6.208, 7.894, 9.683], [6.374, 0.898, 11.638], [9.676, 1.56, 10.409], [9.471, 5.82, 7.907], [0.996, 1.225, 6.09], [10.416, 8.448, 5.356], [9.747, 5.75, 12.305], [2.024, 6.709, 6.013], [6.22, 2.295, 5.751], [6.49, 9.203, 6.298], [7.465, 2.416, 8.067], [5.609, 8.139, 7.154], [10.302, 7.1, 10.108], [2.268, 9.375, 5.973], [1.549, 2.606, 9.937], [5.518, 10.246, 5.564], [4.649, 5.923, 24.324], [2.949, 7.909, 18.843], [7.134, 11.172, 22.556], [8.608, 4.173, 23.943], [9.915, 0.862, 20.253], [2.882, 9.708, 20.481], [0.55, 5.862, 20.729], [1.884, 4.169, 22.558], [4.651, 9.421, 24.321], [7.131, 4.174, 22.561], [9.856, 4.181, 22.356], [4.652, 2.422, 24.321], [0.527, 7.621, 18.834], [6.019, 5.923, 22.851], [4.609, 11.174, 22.364], [8.888, 9.313, 16.868], [6.593, 4.058, 19.386], [1.884, 7.669, 22.56], [2.209, 2.417, 24.371], [9.904, 2.424, 24.31], [8.454, 2.454, 20.834], [0.77, 5.92, 22.843], [10.722, 9.418, 20.569], [7.463, 9.424, 24.372], [2.208, 5.917, 24.373], [0.593, 2.456, 20.817], [10.14, 0.886, 16.293], [5.821, 2.172, 20.742], [9.917, 4.05, 20.244], [0.773, 9.418, 22.84], [4.605, 7.675, 22.365], [3.321, 5.733, 20.185], [9.541, 3.567, 16.346], [0.799, 4.204, 18.647], [7.239, 2.175, 19.176], [8.153, 7.871, 19.128], [4.496, 7.752, 20.169], [0.774, 2.419, 22.84], [7.464, 2.422, 24.371], [6.028, 9.638, 16.498], [9.303, 2.607, 18.806], [0.362, 2.428, 17.49], [4.685, 4.214, 20.135], [2.209, 9.42, 24.371], [3.627, 2.547, 19.818], [7.133, 7.672, 22.561], [1.886, 11.17, 22.554], [9.723, 7.438, 20.268], [0.796, 11.302, 18.778], [5.821, 11.163, 18.528], [9.902, 5.925, 24.317], [6.95, 6.024, 18.848], [9.904, 9.421, 24.312], [8.61, 7.671, 23.944], [4.604, 4.178, 22.366], [9.856, 7.673, 22.355], [7.462, 5.922, 24.374], [3.354, 4.168, 23.95], [8.61, 11.171, 23.941], [6.021, 2.422, 22.849], [9.86, 11.173, 22.355], [3.356, 11.168, 23.947], [5.597, 9.451, 20.656], [4.233, 5.9, 16.41], [4.972, 5.312, 18.124], [1.813, 6.039, 18.877], [3.356, 7.668, 23.95], [6.022, 9.423, 22.849], [4.33, 11.138, 20.186], [5.79, 7.81, 18.552], [5.822, 6.138, 20.663], [7.241, 9.368, 18.198], [1.688, 9.365, 19.005], [2.388, 5.959, 17.03], [10.465, 9.347, 14.876], [5.834, 8.911, 14.025], [7.074, 5.205, 12.82], [1.926, 0.182, 11.467], [5.116, 9.051, 15.29], [8.22, 10.725, 19.307], [4.433, 7.8, 15.854], [7.288, 2.697, 17.122], [10.236, 9.865, 16.369], [3.343, 10.584, 18.219], [8.043, 3.835, 16.431], [4.404, 2.285, 16.474], [1.947, 2.537, 16.27], [0.966, 9.374, 17.099], [5.77, 5.564, 15.022], [3.282, 2.125, 14.233], [6.468, 4.659, 14.031], [3.262, 2.858, 15.613], [4.037, 10.187, 15.425], [7.766, 5.19, 17.108], [4.568, 10.999, 17.046], [8.649, 5.631, 19.976], [7.557, 3.856, 14.925], [5.438, 3.51, 13.643], [1.385, 9.695, 10.272]]}, "notes_on_the_results": {"note": "This is one small cell. Its step scatters from cell to cell by 0.6 to 1.2 V, depending on the layer, so only the mean of many is a prediction. A state's shares are as the DFT code divides it among the atoms, and another division would give other shares. In 32 of the 112 cells in the mean, cutting 3 bonds or fewer would part the two films. The other 80 have a mean shift of −0.44 ± 0.11 V."}, "run_times": ["melt and quench of 2 cells with the learned potential PET-MAD, 64 runs (171 atoms): 2,286 to 6,537 s each on 4 vCPUs (AMD EPYC, Intel Xeon).", "r²SCAN relaxation, 127 runs (171 atoms): 95 to 1,172 s each on 16 vCPUs (AMD EPYC, Intel Xeon).", "HSE06 single point, 3 runs (171 atoms): 509 to 821 s each on 16 vCPUs (AMD EPYC, Intel Xeon)."]}